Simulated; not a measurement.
{"formula": "AgAlS2", "space_group": "P3m1", "property": "electric field gradients and quadrupole couplings", "method": {"name": "r²SCAN", "program": "dft", "known_error": "In our tests on 74 crystals, 83 quadrupole couplings of various elements lay typically 10% from the measured ones, and within 25% four times in five, though small ones can be far off."}, "notes": ["The gradients are for atoms at rest. Vzz is the tensor's principal value of largest size. A coupling is the size of eQVzz/h, for the isotope's tabulated quadrupole moment Q (Stone, IAEA, INDC(NDS)-0833, 2021). A site's number counts its element's sites in the structure's order.", "The remaining notes are on the crystal's structure and ground state.", "The measured crystal that matches it was made under high pressure, and may be only metastable at normal pressure.", "A real form can lie above another if it is made at high pressure or temperature. DFT can also misrank two forms, as r²SCAN puts rutile above anatase, and hcp Co above bcc.", "r²SCAN puts Cu's and Ag's filled d levels too high, so such a compound's gap is typically 0.6 to 1.1 eV too narrow, and can close."], "values": {"sites": {"Ag": {"Vzz_1e21_V_per_m2": -10.6, "asymmetry": 0.0}, "Al": {"Vzz_1e21_V_per_m2": 0.174, "asymmetry": 0.0, "Vzz_axis": "along c", "isotope": "27Al", "quadrupole_coupling_size_MHz": 0.616, "highest_NQR_line_MHz": 0.185}, "S1": {"Vzz_1e21_V_per_m2": 2.94, "asymmetry": 0.0, "isotope": "33S", "quadrupole_coupling_size_MHz": 4.93, "highest_NQR_line_MHz": 2.46}, "S2": {"Vzz_1e21_V_per_m2": 2.49, "asymmetry": 0.0, "isotope": "33S", "quadrupole_coupling_size_MHz": 4.18, "highest_NQR_line_MHz": 2.09}}}, "structure": {"cell": {"a": 3.518, "c": 6.852}, "sites": [["Ag", "1a", 0, 0, 0], ["Al", "1b", "1/3", "2/3", 0.4651], ["S", "1a", 0, 0, 0.6461], ["S", "1c", "2/3", "1/3", 0.2613]], "relaxed_in": "r²SCAN", "starting_structure": "a measured one from the Crystallography Open Database"}, "ground_state": {"method": "r²SCAN", "program": "dft", "energy_above_hull_meV_per_atom": 74, "magnetic_order": "none"}, "notes_on_the_results": {"notes": ["By Löwdin's projections, Al's p orbital along the axis of Vzz holds 0.58 electrons, and the two across it 0.56 each on average. These counts move charge from anions to cations, so they compare only between sites with like neighbours, and to about 0.03 electron. So small an imbalance says little about the gradient.", "The remaining notes are on the crystal's structure and ground state.", "The crystal lies 74 meV per atom above another structure of this formula, a measured one (COD 1509153) in space group I-42d."]}, "run_times": {"this_property": ["r²SCAN single point with electric field gradients (4 atoms, 576 k-points): 5 s on 4 vCPUs (AMD EPYC).", "r²SCAN single point (4 atoms, 576 k-points): 6 s on 4 vCPUs (AMD EPYC).", "Together these used 44 vCPU-seconds."]}}